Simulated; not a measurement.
{"formula": "Rb2PbO3", "space_group": "Pnma", "property": "point defect", "of": {"defect": "O vacancy", "site": ["O", "8d", 0.0068, 0.1201, 0.7289]}, "method": {"name": "HSE06 supercell at one k-point, with the atoms held where r²SCAN left them after a search in PBEsol, and corrected for its size", "program": "VASP 6.6.1, with our DFT code for the band gap and the permittivities, and pydefect 0.10.1 for the correction", "known_error": "Seven anion vacancies' levels were 0.5 eV from measured ones on average."}, "notes": ["VASP then ran HSE06 on three of the defect's structures and on the perfect cell, with the atoms held. Those are the states that were stable in r²SCAN or might become so, and the hybrid hasn't tested any other charge. The valence-band top is the perfect cell's highest level, moved by r²SCAN's step from its k-point to the true top, and the gap of 2.7 eV is HSE06's by our DFT code. These values leave out spin–orbit coupling, which hardly changes the ground state's gap.", "Only the nearest neighbours are listed, so longer bonds may be left out.", "The remaining notes are on the crystal's structure and ground state.", "The gap in r²SCAN is typically 20 to 30% too narrow, by our tests."], "caution": "Some of these results are doubtful; see the notes after them.", "values": {"host_band_gap_eV": 2.74, "stable_charges": [2, 1, 0], "further_charges_may_be_stable": true, "transition_levels": [{"charges": "+2/+1", "above_valence_band_eV": 1.55, "below_conduction_band_eV": 1.19}, {"charges": "+1/0", "above_valence_band_eV": 1.67, "below_conduction_band_eV": 1.07}]}, "structure": {"cell": {"a": 6.061, "b": 10.911, "c": 7.392}, "sites": [["Rb", "8d", 0.2346, 0.087, 0.1076], ["Pb", "4c", 0.2657, 0.25, 0.6571], ["O", "4c", 0.3376, 0.25, 0.3885], ["O", "8d", 0.0068, 0.1201, 0.7289]], "relaxed_in": "r²SCAN", "starting_structure": "a measured one from the Crystallography Open Database"}, "ground_state": {"method": "r²SCAN", "program": "our DFT code", "energy_above_hull_meV_per_atom": 0, "magnetic_order": "none"}, "notes_on_the_results": {"notes": ["Charges from +2 to 0 were calculated, in a supercell of 48 atoms whose images lie 9.6 Å apart. There, at one mean-value k-point, away from Γ, VASP relaxed eight defect structures with PBEsol, and then, with r²SCAN, the best at each charge that the defect held. A relaxation stops, often at its first step in the second functional, once it is predicted to gain under 4 meV more in the first or 8 meV in the second, and that gain is counted. One that runs out of steps may have up to 50 meV left. The size correction (after Kumagai and Oba) uses a static permittivity of 7.5 to 12.8 by axis. Of two sites it is on the one that is lowest at a charge of +2, by 0.44 eV in PBEsol. Its other charges were started only there, and on another site its levels may differ.", "As the Fermi level rises through the gap, the defect's charge goes from +2 to +1, then 0. (+2/+1) lies 1.55 eV above the valence-band top and 1.19 eV below the conduction-band bottom. (+1/0) lies 1.67 eV above the valence-band top and 1.07 eV below the conduction-band bottom. No negative state was found to be stable in the gap.", "Counting from the valence-band top, the study from r²SCAN's energies, in the same gap, has (+2/+1) at 1.32 eV; (+1/0) at 1.59 eV.", "At a charge of +2, one O atom nearby moves 1.5 Å, to lie between two empty sites, and then has 2 Pb at 2.09 to 2.14 Å and 2 Rb at 2.91 to 2.94 Å. At a charge of +1, with one unpaired electron and 89% of the atoms' spin on three O and one Pb, its 2 nearest Pb (at first 2.19 Å away) move by up to 0.3 Å outwards. At a charge of 0, its 2 nearest Pb (at first 2.19 Å away) move by up to 0.2 Å outwards and 0.2 Å inwards.", "No run was made at a negative charge, since the search stops where PBEsol shows no level of the defect's own for more electrons, so such a state isn't ruled out.", "The charge +1 is stable by only 0.06 eV, which is within this method's error, so it may not be stable at all. In such a compound of Pb, HSE06's gap may be too wide as well as too narrow, and the levels' depths err with it."]}, "run_times": {"this_property": ["Our DFT code, r²SCAN single point (24 atoms, 24 k-points): 15 s on 4 vCPUs (Intel Xeon).", "Our DFT code, HSE06 single point with band energies (24 atoms, 24 k-points, bands at 1 k-point): 97 s on 16 vCPUs (AMD EPYC).", "Our DFT code, r²SCAN single point with band energies (24 atoms, 54 k-points, bands at 4 k-points): 31 s on 4 vCPUs (Intel Xeon).", "Our DFT code, r²SCAN DFPT Γ-point phonons, permittivity and Born charges with their ground state (24 atoms, 36 k-points, further k-points of its own for the field's response): 3.9 min on 16 vCPUs (Intel Xeon).", "pydefect, finite-size charge corrections, 9 runs: 2 to 4 s each on 4 vCPUs, summing to 29 s.", "Its runs, timed or not, include those on the perfect crystal, and the semilocal search for the defect's structures."]}}